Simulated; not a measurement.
{"formula": "Cd3ZnTe4", "space_group": "P-43m", "property": "dielectric response", "method": {"name": "r²SCAN perturbation theory for the field, and r²SCAN+rVV10 finite displacements for the vibrations, at 0 K", "program": "dft", "known_error": "In our tests against measurements, in r²SCAN, electronic permittivities of main-group and closed-shell compounds were typically 4% too high (65 crystals), and static ones under 20 were 4% off (85, mostly measured at room temperature)."}, "notes": ["In our tests on crystals that have gaps under 1.5 eV and no Pb or Bi, the electronic permittivity was up to 40% off.", "The indices and the reflectance, at normal incidence, hold well below the gap and above the vibrations, and the polarisability is by Clausius and Mossotti's relation.", "Tensors have x along a and y in the plane of a and b, and a Born tensor is that of the atom at its site's listed position, with a row for each direction of the field.", "The listed frequencies are harmonic, at Γ and transverse, with each degenerate set given once. Stability away from Γ wasn't calculated.", "The static permittivity is for a cell that keeps its shape, so it leaves out any part from a piezoelectric strain.", "The values leave out spin–orbit coupling.", "The remaining notes are on the crystal's structure and ground state.", "The gap in r²SCAN+rVV10 is typically 20 to 30% too narrow, by our tests.", "With spin–orbit coupling a gap in r²SCAN+rVV10 is usually too narrow, so it needn't be nearer the real one than the gap without."], "caution": "Some of these results are doubtful; see the notes after them.", "structure": {"cell": {"a": 6.406}, "sites": [["Cd", "3c", 0, 0.5, 0.5], ["Zn", "1a", 0, 0, 0], ["Te", "4e", 0.2393, 0.2393, 0.2393]], "relaxed_in": "r²SCAN+rVV10", "starting_structure": "an ordered model of a disordered alloy, made by putting other elements into a structure from the Materials Project or the Crystallography Open Database and relaxing it with the learned potential PET-OMat"}, "values": {"static_permittivity": 10.5, "electronic_permittivity": 7.61, "ionic_permittivity": 2.9, "refractive_index": 2.76, "principal_refractive_indices": [2.758, 2.758, 2.758], "birefringence": 0.0, "reflectance_below_the_gap": 0.219, "electronic_polarisability_Å3_per_formula_unit": 43.2, "static_permittivity_tensor": [[10.5, 0, 0], [0, 10.5, 0], [0, 0, 10.5]], "electronic_permittivity_tensor": [[7.61, 0, 0], [0, 7.61, 0], [0, 0, 7.61]], "born_charges_e": [{"site": "Cd", "mean": 2.2, "tensor": [[1.99, 0, 0], [0, 2.31, 0], [0, 0, 2.31]]}, {"site": "Zn", "mean": 2.09}, {"site": "Te", "mean": -2.17, "tensor": [[-2.17, -0.07, -0.07], [-0.07, -2.17, -0.07], [-0.07, -0.07, -2.17]]}], "infrared_active_frequencies_cm-1": [41, 138, 144, 166], "permittivity_that_each_adds": [0.03, 0.48, 1.54, 0.85], "other_optical_frequencies_cm-1": [34, 133, 134, 154], "highest_polar_longitudinal_frequency_cm-1": 182}, "ground_state": {"method": "r²SCAN+rVV10", "program": "dft", "energy_above_hull_meV_per_atom": 8, "magnetic_order": "none"}, "notes_on_the_results": {"notes": ["The least direct gap is only 1.29 eV in r²SCAN, whose gaps are usually too narrow, so the electronic permittivity and the figures that follow from it may be too large. In our tests r²SCAN's ε∞ was 7% above measurement in GaAs, but 29% in Cu₂O, whose band edge has d states.", "Of the 2.90 that the ions add to the mean permittivity, 1.54 comes from the vibration at 144 cm⁻¹ (kinetic energy 55% Te and 45% Cd), 0.85 from that at 166 cm⁻¹ (67% Zn and 33% Te) and 0.48 from that at 138 cm⁻¹ (80% Cd and 14% Te). The polar vibrations' mean frequency, weighted by what each adds and taken over inverse squares, is 148 cm⁻¹. That leaves out those under 138 cm⁻¹, which together add only 0.03.", "The lowest optical vibration's kinetic energy is 59% Cd and 41% Te, and the highest one's 67% Zn and 33% Te."]}, "run_times": {"this_property": ["r²SCAN+rVV10 finite-difference Γ-point phonons with their ground state (8 atoms, 5×5×5 k-mesh): 32 s on 16 vCPUs (AMD EPYC).", "r²SCAN DFPT permittivity and Born charges with their ground state (8 atoms, 5×5×5 k-mesh, 7×7×7 k-mesh for the density and further k-points of its own for the field's response): 44 s on 16 vCPUs (AMD EPYC).", "Together these used 20 vCPU-minutes."]}}